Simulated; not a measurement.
{"formula": "V2Pt9In", "space_group": "P4/mmm", "property": "magnetic ground state among collinear orders", "method": {"name": "r²SCAN", "program": "dft", "known_error": "On metals of V to Ni other than oxides and halides in our tests, it told rightly whether a magnet has a net moment or is an antiferromagnet in 82 of 96, made strong magnets' net moments 14% too large on average, and gave moments to 13 of 22 that have no magnetic order. Its competing phases and elements may have used any of our builds. Put on one zero, their energies agreed within 0.13 meV per atom in nine of ten, but about one magnetic run in fifty ended in another state."}, "notes": ["The moments are spins alone, and a site's is that within a sphere whose radius is about 0.4 of its atom's shortest bond.", "A label such as Pt1 counts that element's sites, in the structure's order.", "The values with spin–orbit coupling rest on a further run, with no atom moved and the spins started along c. All the others leave it out.", "Plain r²SCAN's moments in the antiferromagnetic metals that we tested were about right where the measured ones are large, but 1 to 2 μB too high where those are about 2 μB or less. Plain r²SCAN also gives moments, small or large, to many metals that have no magnetic order."], "caution": "Some of these results are doubtful; see the notes after them.", "structure": {"cell": {"a": 3.923, "c": 11.885}, "sites": [["V", "2g", 0, 0, 0.3331], ["Pt", "1c", 0.5, 0.5, 0], ["Pt", "2e", 0, 0.5, 0.5], ["Pt", "2h", 0.5, 0.5, 0.3383], ["Pt", "4i", 0, 0.5, 0.1779], ["In", "1a", 0, 0, 0]], "relaxed_in": "r²SCAN", "starting_structure": "a calculated one from the Alexandria database"}, "values": {"magnetic_order": "antiferromagnetic", "kind_of_order_is_decided_in_this_method": true, "net_moment_μB_per_formula_unit": 0.0, "site_moments_μB": {"V": [1.4, -1.4], "Pt1": [0.03, -0.03], "Pt3": [0.06, -0.06], "Pt4": [0.04, -0.04]}, "with_spin_orbit": {"sizes_of_spin_moments_μB": {"V": 1.43}}, "without_it_on_the_same_k_points": {"sizes_of_spin_moments_μB": {"V": 1.44}}, "list_of_orders": [{"order": "the ground state's order (spins opposed in none of the V–V pairs at 3.92 Å, all at 3.97 Å and none at 7.92 Å)", "energy_meV_per_magnetic_atom": -15.8}, {"order": "spins opposed in none of the V–V pairs at 3.92 Å, all at 3.97 Å and all at 7.92 Å", "energy_meV_per_magnetic_atom": -12.3}, {"order": "spins opposed in none of the V–V pairs at 3.92 Å, none at 3.97 Å and all at 7.92 Å", "energy_meV_per_magnetic_atom": -5.1}, {"order": "parallel spins", "energy_meV_per_magnetic_atom": 0}, {"order": "spins opposed in all of the V–V pairs at 3.92 Å, all at 3.97 Å and all at 7.92 Å", "energy_meV_per_magnetic_atom": 19.6}]}, "ground_state": {"method": "r²SCAN", "program": "dft", "energy_above_hull_meV_per_atom": 2}, "notes_on_the_results": {"notes": ["By their coarse meshes of k-points, the list's energies can be several meV off.", "Spins are parallel out to 3.92 Å, and opposed in all of the V–V pairs at 3.97 Å and in none at 5.55 Å. The spins form (001) layers 4.0 to 7.9 Å apart, two up and two down.", "This is the lowest state found from 13 collinear starts. The list's distances and energies, per V, are from rougher runs with fewer k-points, on the structure relaxed from parallel spins. With the full k-points, and relaxed only where that promised a gain, this state lies 12.5 meV per V below parallel spins. Relaxing this order promised next to no gain, so its structure is the one to which the parallel start relaxed. The list leaves out further states, from +20 up."]}}